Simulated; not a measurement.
{"material": "A free film of polar orthorhombic (Pca2₁) HfO2 with (111) faces, 5 layers of cations thick, at +1.5% biaxial strain, bare", "series": ["A free film of polar orthorhombic (Pca2₁) HfO2 with (111) faces, 5 layers of cations thick, bare. What changes is the strain.", "A free film of HfO2 with faces that come from the fluorite cube's {111}, 5 layers of cations thick, at +1.5% biaxial strain, bare. What changes is the phase and its face.", "A free film of a compound in the phase polar orthorhombic (Pca2₁) with (111) faces, 5 layers of cations thick, at +1.5% biaxial strain, bare. What changes is the compound.", "A free film of polar orthorhombic (Pca2₁) HfO2 with (111) faces, 5 layers of cations thick, at +1.5% biaxial strain. What changes is what cancels the polarisation's bound charge."], "method": "Plane-wave PAW DFT in VASP 6.6.1, with static nuclei and a 600 eV cutoff, on a neutral periodic film of Hf20O40 with 14 Å of vacuum and a dipole correction. It was cut from the crystal's r²SCAN+rVV10 structure (indexed on a cell of 5.225, 5.015 and 5.038 Å at 90.0°, 90.0° and 90.0°), with a face of 7.215 × 7.351 Å at 60.8°. Energies are on a 1×2 k-mesh that is shifted off Γ. Levels are on a 2×2 one with Γ, which can miss a band's edge, and so are HSE06's energies, as differences from r²SCAN+rVV10's. One-shot HSE06 is HSE06's energy and levels on r²SCAN+rVV10's orbitals, without self-consistency. There is no vibrational energy, substrate or electrode. The learned potential PET-MAD, with an electrostatic term of ours, relaxed 534 arrangements of a face on 1 cut between the layers of cations, with the inside held, and then 24 whole films. It also relaxed 3 starts made from the forms that like films take at another thickness or strain, in a smaller cell or in a like compound. With steps from PET-MAD, r²SCAN+rVV10 relaxed 2 structures, and this is the lowest that keeps the phase. The others ended +0.04 eV from it. No larger cell was searched, and no other phase unless this film or a like one fell into it. Every atom was free, with no symmetry. The other functionals' values are single points on that structure and on its crystal's. By our own marks, a film keeps its phase if at most a twentieth of its middle layers' bonds break, as few are new, and as vectors they lie within 0.35 Å of the crystal's on average. A bond that moves by over 1.2 Å counts as broken.", "known_errors": ["r²SCAN+rVV10's bare surface energies, as means over Wulff shapes, against 17 measured on oxides, nearly all by calorimetry on powders: 28% off on average (our mark is 25%), and 7 are too large in size; the changes between them are 79% off (mark 50%), and 37 of 49 go the right way. This missed our marks. The measurements disagree too: monoclinic ZrO2 has 3.45 J/m² by its heat of solution (Radha et al., 2009), and 1.93 by that of adsorbing water (Drazin and Castro, 2015).", "r²SCAN+rVV10's shifts of the outer atoms, against 18 from diffraction on TiO2, Al2O3, MgO and ZnO: 64% off on average (our mark is 40%), and 12 are too large in size; 16 of 18 have the right sign. This missed our marks.", "The crystals' ionisation energies in HSE06, one-shot or self-consistent, against 9 from photoemission on oxides and GaN: 7% off on average (our mark is 10%), and 3 are too large in size; the changes between them are 71% off (mark 50%), and 24 of 27 go the right way. This missed our marks.", "A search with twice the effort, from another seed, found a lower form, by over 0.02 J/m², in 0 of 40 bare films that keep their phase. The largest gain was 0.00 J/m², or 0% of their mean surface energy.", "The records give the forms so found, but a film with no such start may have missed as much.", "In PBEsol, Quantum ESPRESSO's energies for each area differ from VASP's by 1.1% on average, in 82 of our bare films.", "On average over the 348 of our bare HfO2 films that had both, one-shot HSE06 differs from self-consistent HSE06 by 0.3% in the energy for each area, +0.05 eV (+0.6%) in the ionisation energy and +0.13 eV (+2.5%) in the gap.", "Another code, our DFT code, with its own PAW files, puts the polar, antipolar and tetragonal crystals' r²SCAN+rVV10 energies over the monoclinic's within 2.1 meV per cation of VASP's, and within 3.5%."], "doubts": ["Some of these results are doubtful; see the notes after them."], "thickness_at_the_crystal's_density_nm": 1.45, "r²SCAN+rVV10_phase": "Of the 53 bonds that its middle has as cut, it has broken 0, and it has made 0 new. As vectors they lie 0.10 Å from the crystal's. The coordination there is 6.6. So it keeps its phase.", "energies": {"about": "The film's energy over that of its crystal under the same strain, for the area of its two faces, so it's their mean.", "excess_energy_J_per_m2": {"r²SCAN+rVV10": 1.791, "r²SCAN": 1.538, "PBEsol": 1.452, "LDA": 1.685, "one-shot HSE06": 1.399, "spread_as_percent_of_the_main_value": 22}, "the_compound's_usual_phase": "monoclinic (P2₁/c)", "the_film's_energy_over_that_phase's_crystal_meV_per_cation": {"r²SCAN+rVV10": 580.3, "r²SCAN": 518.2, "PBEsol": 496.3, "LDA": 571.0, "one-shot HSE06": 490.7}, "its_own_crystal's_part_of_that_meV_per_cation": {"r²SCAN+rVV10": 63.2, "r²SCAN": 73.8, "PBEsol": 76.9, "LDA": 84.3, "one-shot HSE06": 86.6}}, "r²SCAN+rVV10_stress": {"about": "The film's stress beyond its crystal's, as the mean of its two faces. It's positive where a face would shrink, and x is along the cell's first axis.", "excess_stress_N_per_m": {"xx": 2.99, "yy": 1.68, "xy": 0.11}, "the_crystal's_own_GPa": {"xx": 5.54, "yy": 5.96, "xy": 0.56}}, "r²SCAN+rVV10_polarisation": {"the_crystal's_bound_charge_by_formal_charges": "0.84 e on each face of the cell (29 μC/cm²), positive on the bottom", "cations'_mean_shift_against_the_anions_along_x_y_and_the_normal_A": {"in_the_crystal": [0.201, -0.107, -0.153], "in_the_film's_middle": [0.196, -0.088, -0.053]}, "about_that_shift": "The film's is the crystal's, plus the mean change in each middle cation's offset from the centre of the 8 anions that are its nearest in the unstrained crystal. ", "that_shift_in_the_middle_along_the_crystal's_as_percent_of_it": 76}, "levels_eV": {"the_top's_vacuum_over_the_bottom's": {"r²SCAN+rVV10": 1.82, "r²SCAN": 1.82, "PBEsol": 1.65, "LDA": 1.64}, "about_the_edges": "Against the vacuum beside each face. The film's own edges are its last filled and first empty levels, wherever in the film they lie. The crystal's edges are those of the bulk, placed by the mean potential at the middle layers' cations, so they leave out surface states and confinement.", "the_film's_own_edges": {"r²SCAN+rVV10": {"top": {"ionisation_energy": 7.1, "electron_affinity": 4.15}, "bottom": {"ionisation_energy": 5.28, "electron_affinity": 2.33}, "gap": 2.95}, "one-shot HSE06": {"top": {"ionisation_energy": 7.84, "electron_affinity": 3.71}, "bottom": {"ionisation_energy": 6.02, "electron_affinity": 1.89}, "gap": 4.13}}, "the_crystal's_edges": {"r²SCAN+rVV10": {"top": {"ionisation_energy": 8.25, "electron_affinity": 3.38}, "bottom": {"ionisation_energy": 6.44, "electron_affinity": 1.56}, "gap": 4.88}, "one-shot HSE06": {"top": {"ionisation_energy": 9.0, "electron_affinity": 2.87}, "bottom": {"ionisation_energy": 7.19, "electron_affinity": 1.06}, "gap": 6.13}}}, "r²SCAN+rVV10_structure": {"about": "Coordinations are Hoppe's effective ones, with their weighted bond lengths. An anion's charge is Bader's, with its hydrogens'. A face's anions are those down to 1.2 Å under its outer layer of cations.", "space_group_within_0.05_A": "P1", "its_cut_leaves_two_like_faces": false, "the_crystal": {"coordination": 6.8, "bond_A": 2.139, "bader_charge_e": 2.67, "anions": ["4 O on 3 cations at 2.11 Å, -1.33 e", "4 O on 4 cations at 2.19 Å, -1.34 e"]}, "layers_of_cations_from_the_top": {"coordination": [5.6, 6.6, 6.6, 6.6, 5.5], "bond_A": [2.116, 2.133, 2.13, 2.128, 2.103], "bader_charge_e": [2.64, 2.67, 2.67, 2.67, 2.63]}, "spacings_between_them_A": [2.897, 2.912, 2.917, 2.89], "their_changes_from_the_crystal's_percent": [-0.2, 0.3, 0.5, -0.4], "each_face's_anions_and_any_foreign_ones_inside": {"top": ["2 O on 2 cations at 1.99 Å, -1.25 e", "4 O on 3 cations at 2.15 Å, -1.34 e", "2 O on 4 cations at 2.20 Å, -1.33 e"], "bottom": ["2 O on 2 cations at 2.02 Å, -1.29 e", "4 O on 3 cations at 2.15 Å, -1.34 e", "2 O on 4 cations at 2.19 Å, -1.35 e"]}, "cell_A": [[7.215, 0.0, 0.0], [3.591, 6.414, 0.0], [0.0, 0.0, 27.7]], "fractional_positions": {"O": "0.2602 0.2662 0.7470; 0.7496 0.9528 0.7376; 0.3166 0.8545 0.7312; 0.8021 0.3260 0.7299; 0.1488 0.6412 0.7070; 0.6774 0.6718 0.6857; 0.5233 0.2657 0.6718; 0.1273 0.1740 0.6712; 0.9358 0.9508 0.6430; 0.4123 0.6353 0.6317; 0.9950 0.5335 0.6275; 0.4783 0.9905 0.6255; 0.8106 0.3315 0.5999; 0.3379 0.3513 0.5796; 0.7963 0.8612 0.5695; 0.1875 0.9426 0.5668; 0.5945 0.6383 0.5375; 0.0692 0.3220 0.5250; 0.6517 0.2213 0.5214; 0.1399 0.6708 0.5213; 0.4694 0.0160 0.4965; 0.9988 0.0296 0.4755; 0.4496 0.5467 0.4631; 0.8465 0.6325 0.4608; 0.2539 0.3207 0.4317; 0.7251 0.0097 0.4214; 0.3149 0.9031 0.4170; 0.7979 0.3578 0.4164; 0.1280 0.7032 0.3891; 0.6608 0.7119 0.3687; 0.1089 0.2258 0.3584; 0.4977 0.3170 0.3551; 0.8951 0.0227 0.3302; 0.3892 0.6862 0.3139; 0.9798 0.5763 0.3130; 0.4553 0.0337 0.3129; 0.7717 0.3977 0.2751; 0.3173 0.3618 0.2572; 0.7718 0.9016 0.2566; 0.1395 0.0020 0.2530", "Hf": "0.9891 0.9862 0.7129; 0.4687 0.0269 0.7079; 0.0060 0.4489 0.7074; 0.4795 0.5437 0.7037; 0.6711 0.6747 0.6093; 0.6543 0.1631 0.6060; 0.1504 0.2090 0.5996; 0.1347 0.7014 0.5987; 0.3303 0.3546 0.5027; 0.3184 0.8424 0.4998; 0.8060 0.8961 0.4963; 0.7918 0.3908 0.4944; 0.9877 0.0415 0.3996; 0.9809 0.5242 0.3940; 0.4635 0.5799 0.3895; 0.4541 0.0714 0.3888; 0.6603 0.7163 0.2947; 0.0886 0.7908 0.2875; 0.6120 0.2136 0.2869; 0.1286 0.2498 0.2854"}}, "notes_on_the_results": {"doubts": ["By formal charges, the crystal's polarisation and any moved ions leave over 11 μC/cm² on each face. So its energy and stress include those of the field and the changed polarisation throughout it, and aren't its faces' own."]}, "run_times": ["a crystal's r²SCAN+rVV10 relaxation in VASP, with steps from PET-MAD, 2 runs (12 atoms): 430 to 597 s each on 8 vCPUs (AMD EPYC).", "a search of the faces with the learned potential PET-MAD, 2 runs (60 atoms): 255 to 501 s each on 16 vCPUs (AMD EPYC, Intel Xeon).", "a film's r²SCAN+rVV10 relaxation in VASP, with steps from PET-MAD, 2 runs (60 atoms): 666 to 703 s each on 16 vCPUs (AMD EPYC, Intel Xeon).", "relaxations with the learned potential PET-MAD (60 atoms): 88 s on 8 vCPUs (AMD EPYC).", "a film's single points in VASP, in r²SCAN+rVV10, r²SCAN, PBEsol and the LDA, with Bader's charges by critic2 (60 atoms): 1,189 s on 16 vCPUs (AMD EPYC).", "a film's one-shot HSE06 single point in VASP, after one in r²SCAN+rVV10 (60 atoms): 1,122 s on 16 vCPUs (AMD EPYC).", "a crystal's single points in VASP, in r²SCAN+rVV10, r²SCAN, PBEsol and the LDA, with Bader's charges by critic2, 3 runs (12 atoms): 200 to 257 s each on 8 vCPUs (AMD EPYC).", "a crystal's one-shot HSE06 single point in VASP, after one in r²SCAN+rVV10, 4 runs (12 atoms): 124 to 188 s each on 8 vCPUs (AMD EPYC).", "a crystal's r²SCAN+rVV10 relaxation in VASP, with steps from PET-MAD (12 atoms): 473 s on 16 vCPUs (AMD EPYC).", "a crystal's single points in VASP, in r²SCAN+rVV10, r²SCAN, PBEsol and the LDA, with Bader's charges by critic2 (12 atoms): 176 s on 16 vCPUs (AMD EPYC)."]}